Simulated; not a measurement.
{"film": "amorphous In–Sb oxide (In:Sb = 5:1)", "defect": "one added H", "series": "Added H atoms in amorphous In–Sb oxide (In:Sb = 5:1), from site to site", "method": "Plane-wave PAW DFT in our DFT code, at the one k-point (¼, ¼, ¼) and at the film's own fixed lattice. r²SCAN found the structures, with the middle of a smooth cutoff at 330 eV in the searches and then at 540 eV. HSE06, DD-PBE0 and HISS are single points at those structures, at 510 eV. DD-PBE0 has 1/ε∞ = 0.25 of exact exchange, by the film's calculated ε∞, and HISS is a double range-separated hybrid. An even number of electrons was relaxed without spin, and then tested for a lower magnetic state in r²SCAN, but in the hybrids only at saddles with a narrow gap. \"HSE06, relaxed\" is no single point, but has each structure converged again in HSE06. At each charge DFT relaxed starting structures about the site, and for a full shell that stayed there a learned potential proposed more. The lowest form at the site was taken, which needn't be the lowest in the cell. Where hops were searched, it then settled, step by step, into any lower minimum that it reaches with its electrons kept, either over less than 0.2 eV or, if that minimum is no hop away, by a way no higher than its lowest hop. Values are for the settled form unless they say otherwise. H was searched throughout one sphere, of radius 3.5 Å about an O, so its forms lie at different places. At +1 it's a hydroxyl. At −1 it was searched as H⁻ on metal, and separately as a hydroxyl beside two electrons that metals trap within 4.2 Å of the H, and a level takes the lower of those in each method unless it says otherwise. That second search mostly began by drawing two metals together as the O between them made way, or by making room for a lone pair on any Sn, Sb or Ge. It had no learned potential, hops or settling, so how fast its form arises is unknown, and charge 0 wasn't started from it. A formation energy has the Fermi level at the conduction edge, counts O from ½O₂ and H from ½H₂ at rest, and has Kumagai and Oba's correction for a charge's images. A level (q/q′) is the Fermi level at which those charges tie. Levels are counted from the same method's conduction edge in the perfect cell, with its atoms at rest, so a negative one is in the gap and a positive one in the band. That edge is at Γ, from a 2×2×2 mesh. Electrons that spread over more than a quarter of the atoms are the band's, and give no value. Atoms' shares and charges, lengths and harmonic wavenumbers are r²SCAN's. A free energy adds the ideal gas and three modes for each atom that comes or goes, and no other change in the film's vibrations or edges. To see whether the glass itself had relaxed, each full shell's form was undone, with any missing O put back in the best of up to 25 holes. A form one hop away wasn't, and may include such a gain. It's the end of one of the lowest few hops, and others may end lower. A metal counts as bonded to O and to H within 2.65 and 2.45 Å for In and 2.55 and 2.25 Å for Sb. A bond to O is broken or made if it passes that by 0.15 Å on both sides. Coordinates are in Å from the O, the vacant site, the H or the middle of two H.", "film's_making": "The film is modelled by 6 cubic and periodic cells of 160 atoms, with no surface and no hydrogen of their own. They're fully oxidised (In at +3, Sb at +5), so no cation dopes them, and they have no carriers. A learned potential cooled each from a melt, at 30 K/ps from 1,900 to 700 K, at no pressure. Its cations began mixed at random, and cells so small can't show whether they would separate. 4 more of this film's cells were dropped for an O–O bond. r²SCAN relaxed the cells to zero pressure, though a cube keeps a shear stress, mostly of 1 to 2 GPa, and aged them: it put a vacancy (neutral, and +2) or a proton at each O, or a hydride beside each metal atom, relaxed, undid that and relaxed again, and kept forms that were over 0.04 eV lower with no O–O or metal–metal bond. A wider search can still find lower ones. A sputtered or ALD film isn't made so, and its structure may differ.", "known_errors": "A random sample of defects was repeated, across some tens of amorphous oxides of In or Sn with various other cations. At the same structures, 34 r²SCAN levels differed in VASP by 0.03 eV, and 70 formation energies by 0.05 (root mean squares; 2 and 4% of the gap). From each method's conduction edge, 136 levels lay on average 0.53 eV higher in r²SCAN than in the RPA with G₀W₀'s edge, and 0.38 higher in HSE06 (20 and 14% of G₀W₀'s gap). DD-PBE0's and HISS's differed from the RPA's by 2 and 4% of it (root mean squares), though their gaps are 19 and 23% wider. None of those was a one-electron level, or that of a hydroxyl's own search. At 16 sites in ten oxides with other cations than In, Ga and Zn, about 50% more starts were added to r²SCAN's search for a hydroxyl at −1. Fourteen kept their energy within 0.05 eV. One came out 0.09 eV higher, and one 0.74 lower, which lowers its level by about a third of r²SCAN's gap. The following tests are of the same methods in amorphous In–Ga–Zn oxides. At 34 sites r²SCAN's search was repeated with twice the effort and another seed. Of their 60 forms, 49 kept their energy within 0.05 eV. Seven came out lower, by up to 0.4 eV (about 30% of r²SCAN's gap), and four higher, by up to 0.75. Forms in five compositions were relaxed again in cells eight times as large, in r²SCAN at the lower cutoff and with no new search. Some bare vacancies then gave their electrons to the band, and fell by 0.4 to 1.5 eV (30% of r²SCAN's gap or more), so the small cell can hold forms that a film wouldn't. They were all three neutral ones whose filled level lay within 0.3 eV of the conduction edge, three of 13 from there to 0.7, and seven of nine at +1 within 0.6, but none of 13 deeper forms. With electrons kept at the defect, 39 levels moved by 0.05 eV (root mean square; 4% of that gap), and 81 formation energies by 0.06, but 20 others, in which more than five atoms move over 0.5 Å, by 0.18 (15%). Those tests were made before the hydroxyl was searched at −1. With about twice the starts its energy stayed within 0.05 eV at 17 of 24 sites, fell at six, by up to 0.3 eV (about 25% of r²SCAN's gap), and rose at one, by 0.4. A site then also starts from the whole cell's other minima, which lowered about one in eight, by a median of 0.3 eV and up to 1.2. Others may be missed by as much. In cells eight times as large, 20 forms with two electrons trapped beside one H were relaxed again too. Five of the nine whose filled level lay over r²SCAN's conduction edge or within 0.3 eV of it gave them to the band, but none of 11 deeper ones. With their electrons kept, their levels moved by 0.05 eV (root mean square; 3% of r²SCAN's gap). With the hydroxyl, 13 r²SCAN levels differed in VASP by 0.02 eV (2% of the gap), and 11 lay on average 0.57 eV over the RPA's, HSE06's 0.36 over, DD-PBE0's 0.04 under and HISS's 0.06 over (19, 12, 1 and 2% of G₀W₀'s gap). The correction for images puts its whole charge at the H, which by a model of two point charges lowers its level by about 0.02 eV.", "lab_check": "Nothing that this method gives for defects in this film has been checked against measurements. Against six measured amorphous oxides with Sn or Mg, HSE06's gaps were on average 31% too narrow, and HISS's and DD-PBE0's 12 and 15% off (root mean squares). What follows is of the same method in oxides of In, Ga and Zn alone. We found no measured thermodynamic level or formation energy of this defect in an amorphous film, so those and their trends with composition are unchecked. r²SCAN and HSE06 make H a shallow donor in crystalline ZnO, In₂O₃ and β-Ga₂O₃, as H or muonium is observed to be, while DD-PBE0 and HISS put its (+1/−1) level 0.3 eV under β-Ga₂O₃'s conduction edge. In dense amorphous InGaZnO₄ each method makes the lowest H⁺ stabler than the lowest H⁻ up to the conduction edge, in all eight cells, and in HSE06 no neutral atom was stable at any of 58 sites, as measured carriers and muons imply. A hydroxyl beside two trapped electrons, which was searched after that check, is stabler than the cell's lowest H⁺ at the edge in one of them in DD-PBE0 and HISS, and in none in r²SCAN or HSE06. With no bar set, H⁻'s filled level there (at the 50 or so sites where it stood out from the valence band) was on average 27% shallower in HSE06 than a measured state that grows with H but may be OH's, and 3 to 6% deeper in HISS and DD-PBE0. Five of hydrogen's harmonic wavenumbers in crystalline ZnO and In₂O₃ were 5.3% from measured ones in r²SCAN (root mean square, with the stretches' anharmonicity taken out), which just misses our bar of 5%. HSE06's gap of amorphous InGaZnO₄ is 21% under measured ones, and DD-PBE0's and HISS's are 8 to 9% over.", "cell": {"atoms": "In50 Sb10 O100", "side_Å": 12.94, "film's_density_g/cm³": 6.74}, "site": "cell 6, site 141, an O that was chosen at random, apart from its cell's others", "cell's_gap_eV": {"r²SCAN": 0.94, "HSE06": 1.86, "DD-PBE0": 2.54, "HISS": 2.7, "HSE06, relaxed": 1.96}, "calculated_static_permittivity_in_the_correction": 16.4, "charges": [{"charge": "+1", "starting_structures": "60, of which 8 went to another place or bonding", "hydrogen_is": "a hydroxyl", "hydrogen": [{"nearest_O_Å": 0.994, "next_O_Å": 1.68, "between_those_O_Å": 2.62, "nearest_O's_metals": "In at 2.07 Å (5 O), In at 2.15 Å (5 O)", "Bader_charge_e": 0.63}], "from_the_chosen_site_Å": 4.77, "film's_change": {"furthest_move": "O by 0.52 Å", "move_over_0.5_Å": "1 O", "bonds_broken": "2 In–O", "bonds_made": "1 In–O"}, "atoms_within_3.5_Å_xyz": "H 0.00 0.00 0.00; O 0.81 0.08 -0.57; O -0.87 -0.22 1.42; In 1.01 0.18 2.32; In 0.55 1.41 -2.13; In 2.11 -1.63 -0.45; O -2.55 0.59 -1.30; O 1.92 -1.53 1.62; In -1.53 -2.19 1.25; O -1.68 -2.42 -0.78; O 0.39 3.01 -0.63; In -1.94 -1.13 -2.46; O -0.18 -0.26 -3.33; O 0.21 2.04 2.76; In -2.58 0.64 2.27", "H's_wavenumbers_cm⁻¹": [3117, 1137, 863], "formation_energy_eV": {"r²SCAN": -1.59, "HSE06": -1.51, "DD-PBE0": -1.21, "HISS": -1.22, "HSE06, relaxed": -1.46}, "of_which_the_images'_correction_in_r²SCAN_eV": 0.08, "a_lower_form_one_hop_away": {"hop": "the proton moves to another O", "barrier_in_r²SCAN_eV": 1.34, "formation_energy_eV": {"r²SCAN": -1.87, "HSE06": -1.77, "DD-PBE0": -1.47, "HISS": -1.53, "HSE06, relaxed": -1.7}}, "to_add_for_a_free_energy_eV": {"for its H, against 0.05 bar of H₂": {"100 °C": 0.43}}}, {"charge": "0", "searched_without": "any start from the hydroxyl beside trapped electrons, which with one electron may be a form too, and the lowest", "starting_structures": "2, of which 2 gave electrons to the conduction band", "no_form": "r²SCAN found none here, and the hybrids weren't tried."}, {"charge": "−1", "searched_as": "H⁻ on metal", "starting_structures": "45, of which 2 went to another place or bonding and 21 gave electrons to the conduction band", "hydrogen_is": "H on metal", "hydrogen": [{"nearest_O_Å": 2.637, "its_metals": "In at 1.86 Å (5 O)", "Bader_charge_e": -0.47}], "from_the_chosen_site_Å": 3.19, "film's_change": {"furthest_move": "O by 1.19 Å", "move_over_0.5_Å": "3 O and 2 In", "bonds_broken": "2 In–O", "bonds_made": "3 In–O"}, "atoms_within_3.5_Å_xyz": "H 0.00 0.00 0.00; In 1.14 1.13 0.95; In -1.69 0.20 -1.84; In -0.23 -2.55 -0.40; O -2.02 -1.53 -0.73; O 1.77 -1.96 0.25; O 1.00 2.29 -0.95; O -1.91 1.88 -0.52; O 0.56 0.01 2.77; In -1.42 -0.99 2.51; O -0.42 -2.54 1.69; O 3.10 0.45 0.07; O -0.31 2.87 1.31; O 2.20 -0.83 -2.30; O -0.32 0.91 -3.17; In 1.70 1.20 -2.68; In 1.50 -1.94 2.36", "H's_wavenumbers_cm⁻¹": [1285, 779, 577], "highest_filled_Kohn–Sham_level_with_over_8%_on_H,_where_near_or_over_the_valence_edge_eV": {"r²SCAN": -0.93, "HSE06": -1.69, "DD-PBE0": -2.38, "HISS": -2.46, "HSE06, relaxed": -1.79}, "formation_energy_eV": {"r²SCAN": 1.74, "HSE06": 1.6, "DD-PBE0": 1.28, "HISS": 1.14, "HSE06, relaxed": 1.56}, "of_which_the_images'_correction_in_r²SCAN_eV": 0.04, "to_add_for_a_free_energy_eV": {"for its H, against 0.05 bar of H₂": {"100 °C": 0.28}}}, {"charge": "−1", "searched_as": "a hydroxyl beside two trapped electrons", "starting_structures": "100, of which 11 trapped their charge elsewhere in the film, 60 gave electrons to the conduction band and 12 went to another place or bonding", "hydrogen_is": "a hydroxyl", "hydrogen": [{"nearest_O_Å": 0.99, "next_O_Å": 1.7, "between_those_O_Å": 2.66, "nearest_O's_metals": "In at 2.06 Å (5 O), In at 2.15 Å (6 O)", "Bader_charge_e": 0.62}], "trapped_electrons": {"of_the_highest_filled_level": "Sb with 5 O has 25% (and gains 0.96 e)"}, "from_the_chosen_site_Å": 2.39, "film's_change": {"furthest_move": "O by 0.93 Å", "move_over_0.5_Å": "4 O", "bonds_broken": "2 In–O", "bonds_made": "2 In–O"}, "atoms_within_3.5_Å_xyz": "H 0.00 0.00 0.00; O 0.56 0.65 0.50; O -1.27 -1.01 -0.50; O 0.57 1.02 -2.15; In 2.34 -0.14 1.17; In 0.46 2.53 -0.55; O -1.61 1.97 -0.69; O 1.37 -1.97 -1.13; In -1.78 -1.33 1.50; In -1.96 0.33 -1.89; O 1.25 -1.50 2.27; In -0.58 -2.82 -1.36; In 2.12 -0.54 -2.39; Sb -0.01 1.93 2.80; O -2.94 0.49 1.65; O 3.34 0.04 -0.74", "H's_wavenumbers_cm⁻¹": [3180, 1111, 871], "trapped_electrons'_Kohn–Sham_level_eV": {"r²SCAN": 0.16, "HSE06": -0.32, "DD-PBE0": -0.96, "HISS": -0.81, "HSE06, relaxed": -0.54}, "formation_energy_eV": {"r²SCAN": 0.76, "HSE06": 0.58, "DD-PBE0": 0.27, "HISS": 0.26, "HSE06, relaxed": 0.52}, "of_which_the_images'_correction_in_r²SCAN_eV": 0.07, "to_add_for_a_free_energy_eV": {"for its H, against 0.05 bar of H₂": {"100 °C": 0.44}}, "relaxed_at_+1,_in_r²SCAN_at_the_lower_cutoff": {"over_the_form_given_at_+1_eV": 0.96, "film's_furthest_atom_from_its_first_place_Å": 0.52}}], "level_(+1/−1)_from_the_conduction_edge_eV": {"r²SCAN": 1.17, "HSE06": 1.04, "DD-PBE0": 0.74, "HISS": 0.74, "HSE06, relaxed": 0.99}, "that_level_with_each_form_at_−1_eV": {"searched as H⁻ on metal": {"r²SCAN": 1.67, "HSE06": 1.56, "DD-PBE0": 1.25, "HISS": 1.18, "HSE06, relaxed": 1.51}, "searched as a hydroxyl beside two trapped electrons": {"r²SCAN": 1.17, "HSE06": 1.04, "DD-PBE0": 0.74, "HISS": 0.74, "HSE06, relaxed": 0.99}}, "that_level_with_the_lower_forms_one_hop_away_eV": {"r²SCAN": 1.31, "HSE06": 1.17, "DD-PBE0": 0.87, "HISS": 0.89, "HSE06, relaxed": 1.11}, "stable_charge_at_the_conduction_edge,_before_any_hop": {"r²SCAN": "+1", "HSE06": "+1", "DD-PBE0": "+1", "HISS": "+1", "HSE06, relaxed": "+1"}, "those_methods_agree_on_it": true, "notes": ["At charge +1, it settled outside the places or the bonding that were searched, and the values are for where it went.", "In the first form at −1, the film doesn't go back once the defect is undone, but in r²SCAN stays 0.18 eV over where it began.", "In the second form at −1, in r²SCAN, the highest filled level lies over the conduction edge or within 0.3 eV of it, so in a larger cell the band may take its electrons."], "note_on_the_runs": "A run of rough relaxations has up to four, with the time of all and the steps of the longest.", "run_times": ["rough r²SCAN relaxations of a search, in our DFT code, 62 runs (160 to 161 atoms): 78 to 2,243 s each on 4 vCPUs (AMD EPYC, Intel Xeon).", "relaxations with a learned potential, and not DFT, 2 runs (161 atoms): 7 to 9 s each on one shared H100.", "r²SCAN relaxation and single point, in our DFT code, 5 runs (160 to 161 atoms): 202 to 500 s each on 8 vCPUs (AMD EPYC, Intel Xeon).", "single points in HSE06, DD-PBE0, HISS, with the search for lower states, in our DFT code, 4 runs (160 to 161 atoms): 845 to 1,272 s each on 16 vCPUs (Intel Xeon).", "HSE06 relaxation and single point, in our DFT code, 4 runs (160 to 161 atoms): 425 to 718 s each on 16 vCPUs (AMD EPYC, Intel Xeon).", "r²SCAN force constants by finite differences, in our DFT code, 3 runs (161 atoms): 399 to 546 s each on 8 vCPUs (AMD EPYC, Intel Xeon).", "the molecule H₂ in each method, in our DFT code (2 atoms): 65 s on one H200.", "single points in r²SCAN, HSE06, DD-PBE0, HISS, with the search for lower states, in our DFT code (160 atoms): 2,874 s on 32 vCPUs (AMD EPYC).", "single points in HSE06, with the search for lower states, in our DFT code (160 atoms): 43 s on one H100."]}